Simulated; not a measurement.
{"formula": "BaPtSbO6", "space_group": "P312", "property": "a calculation that gave no result", "of": {"calculation": "the phonons' Boltzmann equation", "settings": {"functional": "r2SCAN", "temperature": 300, "grain": 100}}, "method": {"name": "the phonons' Boltzmann equation, for the crystal as relaxed in r²SCAN", "program": "dft"}, "notes": ["The remaining notes are on the crystal's structure and ground state.", "Without a U, r²SCAN can turn an insulating oxide or halide with moments into a metal.", "The magnetic orders were compared without spin–orbit coupling, which is strong on Pt, and can change which is lowest.", "r²SCAN can give a metal moments that are too large, or that the real one lacks, and can choose the wrong order."], "caution": "The crystal's structure or ground state is in some doubt; see the notes after the results.", "structure": {"cell": {"a": 5.289, "c": 5.819}, "sites": [["Ba", "1a", 0, 0, 0], ["Pt", "1d", "1/3", "2/3", 0.5], ["Sb", "1f", "2/3", "1/3", 0.5], ["O", "6l", 0.0025, 0.3797, 0.3097]], "relaxed_in": "r²SCAN", "starting_structure": "a calculated one from the Alexandria database"}, "ground_state": {"method": "r²SCAN", "program": "dft", "energy_above_hull_meV_per_atom": 52, "magnetic_order": "ferromagnetic", "kind_of_order_is_decided_in_this_method": false}, "notes_on_the_results": {"notes": ["The conductivity isn't settled, since in 1 of the first 2 pairs of displaced supercells the electrons settled with other magnetic moments than the crystal's at rest. The supercells have other k-points and another smearing than the ground state, which can change a metal's moments too.", "The remaining notes are on the crystal's structure and ground state.", "The magnetic order is undecided, since the lowest states are too close to rank with confidence.", "A distortion to a lower symmetry strains the crystal by up to 1.5% and shifts atoms by up to 0.04 Å, which is averaged out in the structure that is given."]}, "run_times": {"this_calculation": ["Drawing of randomly displaced supercells: 1 s on 4 vCPUs (AMD EPYC).", "r²SCAN single point, 4 runs (50 k-points, spin-polarised): from 24 s (27 atoms) to 62 s (45 atoms) on 16 vCPUs (AMD EPYC), summing to 2.7 min.", "Together these used 44 vCPU-minutes."]}}